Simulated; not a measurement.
{"formula": "AgInHfS4", "space_group": "Imma", "property": "Seebeck coefficient against doping and temperature", "of": {"carriers": "electrons"}, "method": {"name": "Boltzmann equation at a constant relaxation time, on HSE06's bands with spin–orbit coupling, as our own script fitted them to its levels and r²SCAN's", "program": "The DFT code and BoltzTraP2 26.3.1", "known_error": "In our tests on 16 doped crystals with gaps under 1 eV in r²SCAN, it missed 66 measured coefficients by 20 μV/K in the median, and nine in ten by under 70."}, "notes": ["BoltzTraP2 interpolated the bands from 265 k-points that symmetry leaves distinct, and misses further points near the edges by about 3 meV.", "Each mass is that of one parabolic band with as many electrons and the same conductivity or Seebeck coefficient.", "The values without an axis are for grains of all orientations side by side.", "While one sign of carrier conducts, the coefficient depends on how the relaxation time changes with energy, and not on its length. The second set of values has scattering in proportion to the density of states, which in doped crystals missed measurements by more, nearly always falling short, and sometimes had the wrong sign.", "Doping only moves the Fermi level in the static crystal's bands, which is crude at 10²¹ per cm³. Phonon drag and polarons are left out, and whether the crystal can be so doped or so heated isn't calculated.", "The remaining notes are on the crystal's structure and ground state.", "r²SCAN puts Cu's and Ag's filled d levels too high, so such a compound's gap is typically 0.6 to 1.1 eV too narrow, and can close."], "caution": "Some of these results are doubtful; see the notes after them.", "structure": {"cell": {"a": 7.488, "b": 7.605, "c": 11.055}, "sites": [["Ag", "4e", 0, 0.25, 0.6219], ["In", "4a", 0, 0, 0], ["Hf", "4c", 0.25, 0.25, 0.25], ["S", "8h", 0, 0.0212, 0.2471], ["S", "8i", 0.2347, 0.25, 0.0169]], "relaxed_in": "r²SCAN", "starting_structure": "a calculated one from the Alexandria database"}, "values": {"net_doping_per_cm3": [1e+18, 1e+19, 1e+20, 1e+21], "seebeck_coefficient_microvolt_per_K": {"300 K": [-366, -180, -56, null], "600 K": [-462, -269, -111, -68], "900 K": [-530, -335, -166, -93]}, "seebeck_coefficient_with_scattering_by_density_of_states_microvolt_per_K": {"300 K": [-309, -130, -19, null], "600 K": [-398, -206, -48, 7], "900 K": [-452, -257, -81, 6]}, "seebeck_coefficient_by_axis_microvolt_per_K": {"a": {"300 K": [-362, -177, -56, null], "600 K": [-460, -268, -116, -88], "900 K": [-538, -344, -182, -117]}, "b": {"300 K": [-366, -180, -54, null], "600 K": [-459, -266, -103, -52], "900 K": [-519, -324, -149, -73]}, "c": {"300 K": [-368, -183, -58, null], "600 K": [-466, -273, -116, -61], "900 K": [-536, -341, -171, -84]}}, "conductivity_over_relaxation_time_1e18_per_ohm_m_s": {"300 K": [0.071, 0.69, 5.5, null], "600 K": [0.063, 0.61, 5.1, 30], "900 K": [0.054, 0.53, 4.6, 29]}, "conductivity_over_relaxation_time_by_axis_1e18_per_ohm_m_s": {"a": {"300 K": [0.058, 0.56, 4.2, null], "600 K": [0.05, 0.48, 4.0, 31], "900 K": [0.043, 0.42, 3.8, 31]}, "b": {"300 K": [0.084, 0.81, 6.5, null], "600 K": [0.073, 0.71, 5.8, 23], "900 K": [0.061, 0.6, 5.0, 23]}, "c": {"300 K": [0.073, 0.71, 5.9, null], "600 K": [0.065, 0.64, 5.6, 35], "900 K": [0.058, 0.57, 5.1, 32]}}, "undoped_seebeck_coefficient_microvolt_per_K": {"900 K": -386}, "undoped_seebeck_coefficient_with_scattering_by_density_of_states_microvolt_per_K": {"900 K": -836}, "undoped_seebeck_coefficient_by_axis_microvolt_per_K": {"a": {"900 K": -52}, "b": {"900 K": -542}, "c": {"900 K": -575}}, "undoped_conductivity_over_relaxation_time_1e18_per_ohm_m_s": {"900 K": 0.00044}, "undoped_conductivity_over_relaxation_time_by_axis_1e18_per_ohm_m_s": {"a": {"900 K": 0.00045}, "b": {"900 K": 0.00045}, "c": {"900 K": 0.00042}}, "undoped_carriers_of_each_sign_per_cm3": {"900 K": 6000000000000000.0}, "fermi_level_above_the_conduction_band_bottom_eV": {"300 K": [-0.04, 0.03, 0.18, null], "600 K": [-0.15, -0.02, 0.16, 0.5], "900 K": [-0.28, -0.1, 0.12, 0.47]}, "conductivity_mass_in_electron_masses": {"300 K": [0.39, 0.41, 0.51, null], "600 K": [0.45, 0.46, 0.55, 0.95], "900 K": [0.52, 0.53, 0.61, 0.98]}, "seebeck_mass_in_electron_masses": {"300 K": [0.37, 0.37, 0.41, null], "600 K": [0.39, 0.4, 0.44, 1.2], "900 K": [0.44, 0.45, 0.51, 1.1]}, "highest_power_factor_over_relaxation_time_1e10_W_per_m_K2_s": {"300 K": 4.2, "600 K": 14, "900 K": 25}, "doping_at_that_power_factor_per_cm3": {"300 K": 9e+20, "600 K": 1e+21, "900 K": 1e+21}, "seebeck_coefficient_at_that_power_factor_microvolt_per_K": {"300 K": -39, "600 K": -68, "900 K": -93}, "with_a_coefficient_of_at_least_100_microvolt_per_K": {"highest_power_factor_over_relaxation_time_1e10_W_per_m_K2_s": {"300 K": 2.4, "600 K": 6.4, "900 K": 22}, "doping_at_that_power_factor_per_cm3": {"300 K": 2e+19, "600 K": 7e+19, "900 K": 7e+20}, "seebeck_coefficient_at_that_power_factor_microvolt_per_K": {"300 K": -138, "600 K": -134, "900 K": -100}}, "gap_of_these_bands_eV": 1.55}, "ground_state": {"method": "r²SCAN", "program": "dft", "energy_above_hull_meV_per_atom": 17, "magnetic_order": "none"}, "notes_on_the_results": {"notes": ["The bands are r²SCAN's, corrected by a fit to HSE06's own levels at 36 k-points. Near the edges the fit misses a point that is left out of it by about 4 meV, on average.", "The bands have a gap of 1.55 eV, against a gap of 0.99 eV in r²SCAN with spin–orbit coupling.", "Within 0.3 eV of their bottom, the conduction bands have minima at Γ (one valley).", "The undoped values hang on the gap, and the coefficient above all on the assumption that electrons and holes have the same relaxation time. At 900 K they hold only for a perfect crystal, since a real one's defects can outnumber so few carriers. At 900 K the coefficient can be tens of μV/K off, since the sums count no state over 18 kT from the Fermi level. At 300 and 600 K the gap is too wide for the sums to give them.", "A null Seebeck coefficient at one doping is where the Fermi level would lie over 0.5 eV beyond the gap, which wasn't calculated.", "The highest power factor is sought among the dopings of 10¹⁷ to 10²¹ per cm³ that give the coefficient the carriers' own sign, and leave the Fermi level within 0.5 eV of the gap. At 300, 600 and 900 K it is still rising at one of those limits. At 300, 600 and 900 K its coefficient is under 100 μV/K in size, so the carriers' own conduction of heat would leave a poor thermoelectric."]}, "run_times": {"this_property": ["r²SCAN+SOC single point with band energies, 8 runs (14 atoms, 72 k-points): from 19 s (bands at 6 k-points) to 55 s (bands at 63 k-points) on 16 vCPUs (Intel Xeon), summing to 4.9 min.", "Gaussian-process model of a hybrid's correction to the bands, 3 runs: 1 to 2 s each on 4 vCPUs (AMD EPYC), summing to 5 s.", "HSE06+SOC single point with band energies, 3 runs (14 atoms, 16 k-points, light settings): from 78 s (bands at 9 k-points) to 2.1 min (bands at 12 k-points) on 32 vCPUs (Intel Xeon), summing to 5.3 min.", "BoltzTraP2, band interpolation and Boltzmann transport (14 atoms, 10 bands, 265 irreducible k-points): 3 s on 4 vCPUs (AMD EPYC).", "BoltzTraP2, band interpolation and search for valleys (14 atoms, 10 bands, 265 irreducible k-points): 2 s on 4 vCPUs (AMD EPYC).", "Together these used 4.2 vCPU-hours."]}}